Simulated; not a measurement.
{"formula": "Ni2FeTi3(PO4)6", "space_group": "R3", "property": "orbital make-up of the electronic states", "method": {"name": "r²SCAN+U (U = 2.4 eV on Ni, 2.5 eV on Fe and 1.4 eV on Ti), with Löwdin's projections of the states", "program": "our DFT code", "known_error": "In our tests on eleven compounds of Cr to Ni, VASP's U, which acts on other orbitals than our DFT code's, gave the d states 1 to 9 points more of the valence edge, in one made the lowest empty state another band's, and moved the d states' centre up by up to 0.4 eV and the anion's p down by up to 0.6 in the five where those were compared, while another choice of orbitals often changes a share by 10 to 60% of itself."}, "notes": ["Our DFT code projects the states on free atoms' orbitals, made orthogonal by Löwdin's method, and our own script averages over energy, so counts and shares are approximate.", "A shell's centre is the mean energy of the middle 80% of its filled states, over all its element's atoms, and its marks are the means around their 10% and 90% points. Its count includes its share of the bonds, so a formally empty shell has one too.", "What a shell has below the lowest energy that is counted, as in the 2s bands of N, O and F, is left out, so its count can be short.", "Energies are from the valence-band top, and states are counted down to −12 eV. A shell may have gaps between its marks, so its centre is a mean and needn't be a level. Weight in a distant band can pull a mark far out, and the centre too.", "The U lowers the filled states of the shell that it acts on and raises the empty ones, so these figures depend on its size.", "The shares of the highest filled and the lowest empty state are means over any states that are degenerate with them. Those within 0.3 eV can differ, since a flatter band nearby can outweigh that state.", "The rest of the states lies in shells that aren't named, such as most elements' outer s, or in no orbital, as between the atoms. Most metals' empty p shells aren't projected on, so their neighbours' counts and shares take in part of that weight.", "The remaining notes are on the crystal's structure and ground state.", "In our tests on oxides, the gap in r²SCAN with a U missed measured ones by 0.5 eV on average, and was about as often too wide as too narrow.", "r²SCAN+U can choose the wrong magnetic order, or give one to a crystal that really has none."], "caution": "The crystal's structure or ground state is in some doubt; see the notes after the results.", "structure": {"cell": {"a": 8.585, "c": 20.323}, "sites": [["Ni", "3a", 0, 0, 0.0002], ["Ni", "3a", 0, 0, 0.4978], ["Fe", "3a", 0, 0, 0.1402], ["Ti", "3a", 0, 0, 0.3507], ["Ti", "3a", 0, 0, 0.642], ["Ti", "3a", 0, 0, 0.8547], ["P", "9b", 0.0352, 0.3672, 0.9115], ["P", "9b", 0.0406, 0.6712, 0.4137], ["O", "9b", 0.0008, 0.8093, 0.8089], ["O", "9b", 0.0058, 0.1925, 0.3054], ["O", "9b", 0.0172, 0.1798, 0.9233], ["O", "9b", 0.0184, 0.8384, 0.4222], ["O", "9b", 0.1244, 0.4539, 0.8486], ["O", "9b", 0.1636, 0.6978, 0.3549], ["O", "9b", 0.1629, 0.6912, 0.7342], ["O", "9b", 0.1631, 0.4925, 0.2418]], "relaxed_in": "r²SCAN+U (U = 2.4 eV on Ni, 2.5 eV on Fe and 1.4 eV on Ti)", "starting_structure": "a calculated one from the Materials Project"}, "values": {"filled_shells": {"Ni 3d": {"electrons_per_atom": 8.2, "centre_eV": -5.48, "lower_mark_eV": -8.0, "upper_mark_eV": -4.0}, "Fe 3d": {"electrons_per_atom": 6.1, "centre_eV": -3.53, "lower_mark_eV": -6.9, "upper_mark_eV": -0.4}, "Ti 3d": {"electrons_per_atom": 1.9, "centre_eV": -6.68, "lower_mark_eV": -10.0, "upper_mark_eV": -3.8}, "P 3p": {"electrons_per_atom": 1.0, "centre_eV": -7.9, "lower_mark_eV": -9.2, "upper_mark_eV": -4.9}, "O 2p": {"electrons_per_atom": 5.0, "centre_eV": -5.68, "lower_mark_eV": -9.4, "upper_mark_eV": -3.2}}, "shares_within_0.3_eV_of_the_valence_band_top_percent": {"Fe 3d": 87, "Ti 3d": 6, "O 2p": 4, "the rest": 3}, "shares_within_0.3_eV_of_the_conduction_band_bottom_percent": {"Ti 3d": 80, "O 2p": 11, "P 3p": 2, "Ni 3d": 2, "Fe 3d": 1, "the rest": 4}, "shares_of_the_highest_filled_state_percent": {"Fe 3d": 88, "O 2p": 4, "Ti 3d": 4, "the rest": 3}, "shares_of_the_lowest_empty_state_percent": {"Ti 3d": 81, "O 2p": 8, "Fe 3d": 5, "P 3p": 1, "the rest": 5}}, "ground_state": {"method": "r²SCAN+U", "program": "our DFT code", "energy_above_hull_meV_per_atom": 29, "magnetic_order": "ferrimagnetic", "kind_of_order_is_decided_in_this_method": false}, "notes_on_the_results": {"notes": ["The remaining notes are on the crystal's structure and ground state.", "The magnetic order is undecided, since the lowest states are too close to rank with confidence.", "The electrons with a U may settle in several states, and this is the lowest that a search found in this cell."]}, "run_times": {"this_property": ["Our DFT code, r²SCAN+U single point with density of states (36 atoms, 5×5×5 k-mesh, 8×8×8 k-mesh for the density of states, spin-polarised): 4.4 min on 16 vCPUs (AMD EPYC)."]}}